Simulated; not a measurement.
{"formula": "CaAgGe2", "space_group": "Pnma", "property": "relaxed structure and formation energy", "method": {"name": "r²SCAN", "program": "dft", "known_error": "On alloys and other crystals with few anions or none in our tests, it missed measured formation enthalpies by 0.05 eV per atom and volumes by 1.5% on average. Its competing phases and elements may have used any of our builds. Put on one zero, their energies agreed within 0.13 meV per atom in nine of ten, but about one magnetic run in fifty ended in another state."}, "notes": ["A learned potential took the relaxation's first steps, and DFT finished it. No distortion of lower symmetry was looked for, except any that an order of spins or orbitals brings, so the crystal may be unstable against one.", "The hull is built from a list of measured and predicted phases of these elements, in the same method. Most of those were relaxed by a learned potential and then loosely by DFT, which in a few left the potential's cell as it was.", "In our tests the cohesive energies of 22 transition metals missed by 0.4 eV per atom on average, and a compound carries its elements' errors in proportion.", "The states at the Fermi level are averaged over about 0.1 eV.", "A label such as Ge1 counts that element's sites, in the structure's order.", "The formation energy is relative to fcc Ca, fcc Ag and diamond Ge.", "Our list of phases has no other structure of this formula, so none was compared."], "structure": {"cell": {"a": 6.954, "b": 4.386, "c": 11.198}, "sites": [["Ca", "4c", 0.1498, 0.25, 0.143], ["Ag", "4c", 0.1502, 0.25, 0.4366], ["Ge", "4c", 0.0293, 0.25, 0.6608], ["Ge", "4c", 0.1654, 0.25, 0.8642]], "relaxed_in": "r²SCAN", "before_relaxation": {"source": "a calculated one from the Alexandria database", "space_group": "Pnma", "cell": {"a": 7.005, "b": 4.423, "c": 11.253}, "sites": [["Ca", "4c", 0.1564, 0.25, 0.1468], ["Ag", "4c", 0.1535, 0.25, 0.441], ["Ge", "4c", 0.0233, 0.25, 0.6632], ["Ge", "4c", 0.1588, 0.25, 0.8688]]}}, "values": {"formation_energy_eV_per_atom": -0.387, "energy_above_hull_meV_per_atom": 34, "cohesive_energy_eV_per_atom": 3.56, "band_gap_eV": 0.0, "states_at_fermi_level_per_eV_per_atom": 0.25, "unenhanced_sommerfeld_coefficient_mJ_per_K2_per_mol_of_atoms": 0.59, "density_g_per_cm3": 5.7, "volume_Å3_per_atom": 21.34, "magnetic_order": "none", "dimensions_of_bonding": 3, "is_polar": false, "nearest_neighbours_Å": {"Ge–Ge": 2.47, "Ag–Ge": 2.65, "Ca–Ge": 3.1}, "neighbours": {"Ca": "9 Ge at 3.10 to 3.55 Å and 5 Ag (1 at 3.29, 2 at 3.48 and 2 at 3.59 Å)", "Ag": "5 Ge (1 at 2.65, 2 at 2.67 and 2 at 2.75 Å), 5 Ca (1 at 3.29, 2 at 3.48 and 2 at 3.59 Å) and 2 Ag at 3.35 Å", "Ge1": "2 Ge at 2.47 and 2.55 Å, 3 Ag (1 at 2.65 and 2 at 2.75 Å) and 4 Ca (2 at 3.13 and 2 at 3.34 Å)", "Ge2": "2 Ge at 2.47 and 2.55 Å, 2 Ag at 2.67 Å and 3 Ca (2 at 3.10 and 1 at 3.12 Å) [2 more Ca at 3.55 Å]"}, "lowest_mixture_of_other_formulas": [{"formula": "CaGe2", "space_group": "R-3m", "share_of_atoms": 0.75, "formation_energy_eV_per_atom": -0.56, "structure_is_from": "the Materials Project"}, {"formula": "Ag", "share_of_atoms": 0.25}], "energy_above_that_mixture_meV_per_atom": 34}, "notes_on_the_results": {"notes": ["The relaxed crystal is itself among the listed phases, one from Alexandria.", "No moments survive from a start with parallel spins."]}, "run_times": {"relaxation_and_ground_state": ["The learned potential PET-MAD, first guess at the structure, which DFT may not use (16 atoms): 21 s on 4 vCPUs (AMD EPYC).", "r²SCAN single point, 4 runs (16 atoms): from 9 s (96 k-points, light settings) to 65 s (240 k-points) on 4 vCPUs, summing to 2.2 min.", "r²SCAN relaxation, 2 runs (16 atoms, 6 steps): 45 s (240 k-points) and 75 s (126 k-points) on 4 vCPUs.", "r²SCAN single point with band energies (16 atoms, 144 k-points, bands at 147 k-points): 82 s on 4 vCPUs (Intel Xeon 6975P-C).", "Together these used 24 vCPU-minutes."]}}